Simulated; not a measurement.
{"series": "Al0.67Sc0.33N with n Y on cation sites, in a cell of 48 formula units, as a film at -1% strain", "what_changes": "the number n", "about": "These values are gathered from the members' own records, and the series may have further members that aren't given here. A pair of members is compared in the methods that have both. The methods disagree on it if two put it in opposite orders, each by more than any stated margin, and it's otherwise too close to tell if one is within that margin. Signs are counted likewise. A percentage is null where the mean size is within the margin. Agreement between methods doesn't show that they're right.", "quantities": [{"quantity": "the wurtzite phase's gap, in eV", "methods_and_checks": ["DFT, from structures that the learned potential PET-MAD proposed. Each semilocal functional has its own relaxations, and any other method is a single point on those of r²SCAN+rVV10. A film is a bulk cell, strained from its own composition's stress-free wurtzite phase. The gap counts a defect's level. The nearest checks against measurements follow. The HSE06 gap, against AlScN, AlBN, AlYN and ZnMgO films: 12% off on 13 values (mark 10%); the changes are 39% off; 7 of 8 go the right way. This missed our marks."], "members": [{"member": "n = 0 (Al32Sc16N48)", "r²SCAN+rVV10": 3.87, "r²SCAN": 3.89, "PBEsol": 3.41, "LDA": 3.37, "HSE06": 4.79}, {"member": "n = 4 (Al28Sc16Y4N48)", "r²SCAN+rVV10": 3.51, "r²SCAN": 3.53, "PBEsol": 3.08, "LDA": 3.07, "HSE06": 4.37}, {"member": "n = 8 (Al24Sc16Y8N48)", "r²SCAN+rVV10": 3.19, "r²SCAN": 3.23, "PBEsol": 2.77, "LDA": 2.72, "HSE06": 4.04}], "agreement": {"margin": 0.03, "all methods": {"on_each_member's_sign": {"agree": 3, "disagree": 0}, "on_each_pair's_order": {"agree": 3, "disagree": 0}}, "r²SCAN against r²SCAN+rVV10": {"on_each_member's_sign": {"agree": 3, "disagree": 0}, "on_each_pair's_order": {"agree": 3, "disagree": 0}, "mean_difference": 0.0267, "mean_absolute_difference_as_percent_of_the_mean_size": 0.8, "mean_absolute_difference_in_changes_between_members_as_percent_of_their_mean_size": 2.9}, "PBEsol against r²SCAN+rVV10": {"on_each_member's_sign": {"agree": 3, "disagree": 0}, "on_each_pair's_order": {"agree": 3, "disagree": 0}, "mean_difference": -0.437, "mean_absolute_difference_as_percent_of_the_mean_size": 12.4, "mean_absolute_difference_in_changes_between_members_as_percent_of_their_mean_size": 5.9}, "LDA against r²SCAN+rVV10": {"on_each_member's_sign": {"agree": 3, "disagree": 0}, "on_each_pair's_order": {"agree": 3, "disagree": 0}, "mean_difference": -0.47, "mean_absolute_difference_as_percent_of_the_mean_size": 13.3, "mean_absolute_difference_in_changes_between_members_as_percent_of_their_mean_size": 8.8}, "HSE06 against r²SCAN+rVV10": {"on_each_member's_sign": {"agree": 3, "disagree": 0}, "on_each_pair's_order": {"agree": 3, "disagree": 0}, "mean_difference": 0.877, "mean_absolute_difference_as_percent_of_the_mean_size": 24.9, "mean_absolute_difference_in_changes_between_members_as_percent_of_their_mean_size": 10.3}}}, {"quantity": "the barrier to uniform reversal by the layered hexagonal structure, in meV per formula unit", "methods_and_checks": ["DFT, from structures that the learned potential PET-MAD proposed. Each semilocal functional has its own relaxations, and any other method is a single point on those of r²SCAN+rVV10. A film is a bulk cell, strained from its own composition's stress-free wurtzite phase. A barrier is its top over the starting state, so it leaves out the larger climb from any lower structure on the way. Barriers have no measured values. The nearest checks against measurements follow, for r²SCAN+rVV10. The steepest slope of a uniform reversal's energy against its polarisation, in stress-free cells, against alloy films' coercive fields: 4.0 times as large on 9 values (mark 50%). This missed our marks. In clamped AlScN it's 6 times. Films switch by nuclei and moving walls. That slope's relative changes, against those of coercive fields: the changes are 39% off; 12 of 14 go the right way. This met our marks."], "members": [{"member": "n = 0 (Al32Sc16N48)", "r²SCAN+rVV10": 299.1, "r²SCAN": 310.7, "PBEsol": 253.0, "LDA": 246.0, "HSE06": 296.8}, {"member": "n = 4 (Al28Sc16Y4N48)", "r²SCAN+rVV10": 288.7, "r²SCAN": 299.2, "PBEsol": 241.5, "LDA": 237.1, "HSE06": 284.6}, {"member": "n = 8 (Al24Sc16Y8N48)", "r²SCAN+rVV10": 224.8, "r²SCAN": 239.2, "PBEsol": 177.9, "LDA": 167.8, "HSE06": 223.5}], "agreement": {"margin": 2.0, "all methods": {"on_each_member's_sign": {"agree": 3, "disagree": 0}, "on_each_pair's_order": {"agree": 3, "disagree": 0}}, "r²SCAN against r²SCAN+rVV10": {"on_each_member's_sign": {"agree": 3, "disagree": 0}, "on_each_pair's_order": {"agree": 3, "disagree": 0}, "mean_difference": 12.2, "mean_absolute_difference_as_percent_of_the_mean_size": 4.5, "mean_absolute_difference_in_changes_between_members_as_percent_of_their_mean_size": 5.2}, "PBEsol against r²SCAN+rVV10": {"on_each_member's_sign": {"agree": 3, "disagree": 0}, "on_each_pair's_order": {"agree": 3, "disagree": 0}, "mean_difference": -46.7, "mean_absolute_difference_as_percent_of_the_mean_size": 17.3, "mean_absolute_difference_in_changes_between_members_as_percent_of_their_mean_size": 1.5}, "LDA against r²SCAN+rVV10": {"on_each_member's_sign": {"agree": 3, "disagree": 0}, "on_each_pair's_order": {"agree": 3, "disagree": 0}, "mean_difference": -53.9, "mean_absolute_difference_as_percent_of_the_mean_size": 19.9, "mean_absolute_difference_in_changes_between_members_as_percent_of_their_mean_size": 7.3}, "HSE06 against r²SCAN+rVV10": {"on_each_member's_sign": {"agree": 3, "disagree": 0}, "on_each_pair's_order": {"agree": 3, "disagree": 0}, "mean_difference": -2.57, "mean_absolute_difference_as_percent_of_the_mean_size": 0.9, "mean_absolute_difference_in_changes_between_members_as_percent_of_their_mean_size": 3.8}}}, {"quantity": "the barrier on the lowest free path found, in meV per formula unit", "methods_and_checks": ["DFT, from structures that the learned potential PET-MAD proposed. Each semilocal functional has its own relaxations, and any other method is a single point on those of r²SCAN+rVV10. A film is a bulk cell, strained from its own composition's stress-free wurtzite phase. A barrier is its top over the starting state, so it leaves out the larger climb from any lower structure on the way. On a free path the rows of atoms needn't reverse in step, so its barrier depends on the cell's size. The main method is r²SCAN+rVV10. The other methods have only the saddle that is highest in the main one. Barriers have no measured values. The nearest checks against measurements follow, for r²SCAN+rVV10. The steepest slope of a uniform reversal's energy against its polarisation, in stress-free cells, against alloy films' coercive fields: 4.0 times as large on 9 values (mark 50%). This missed our marks. In clamped AlScN it's 6 times. Films switch by nuclei and moving walls. That slope's relative changes, against those of coercive fields: the changes are 39% off; 12 of 14 go the right way. This met our marks."], "members": [{"member": "n = 0 (Al32Sc16N48)", "r²SCAN+rVV10": 66.5, "r²SCAN": 63.1, "PBEsol": 65.1, "LDA": 67.3, "HSE06": 62.0}, {"member": "n = 4 (Al28Sc16Y4N48)", "r²SCAN+rVV10": 70.1, "r²SCAN": 66.7, "PBEsol": 66.9, "LDA": 70.0, "HSE06": 65.8}, {"member": "n = 8 (Al24Sc16Y8N48)", "r²SCAN+rVV10": 51.1, "r²SCAN": 49.6, "PBEsol": 47.4, "LDA": 48.2, "HSE06": 47.9}], "agreement": {"margin": 2.0, "all methods": {"on_each_member's_sign": {"agree": 3, "disagree": 0}, "on_each_pair's_order": {"agree": 2, "disagree": 0, "too_close_to_tell": 1}}, "r²SCAN against r²SCAN+rVV10": {"on_each_member's_sign": {"agree": 3, "disagree": 0}, "on_each_pair's_order": {"agree": 3, "disagree": 0}, "mean_difference": -2.77, "mean_absolute_difference_as_percent_of_the_mean_size": 4.4, "mean_absolute_difference_in_changes_between_members_as_percent_of_their_mean_size": 10.0}, "PBEsol against r²SCAN+rVV10": {"on_each_member's_sign": {"agree": 3, "disagree": 0}, "on_each_pair's_order": {"agree": 2, "disagree": 0, "too_close_to_tell": 1}, "mean_difference": -2.77, "mean_absolute_difference_as_percent_of_the_mean_size": 4.4, "mean_absolute_difference_in_changes_between_members_as_percent_of_their_mean_size": 12.1}, "LDA against r²SCAN+rVV10": {"on_each_member's_sign": {"agree": 3, "disagree": 0}, "on_each_pair's_order": {"agree": 3, "disagree": 0}, "mean_difference": -0.733, "mean_absolute_difference_as_percent_of_the_mean_size": 2.0, "mean_absolute_difference_in_changes_between_members_as_percent_of_their_mean_size": 19.5}, "HSE06 against r²SCAN+rVV10": {"on_each_member's_sign": {"agree": 3, "disagree": 0}, "on_each_pair's_order": {"agree": 3, "disagree": 0}, "mean_difference": -4.0, "mean_absolute_difference_as_percent_of_the_mean_size": 6.4, "mean_absolute_difference_in_changes_between_members_as_percent_of_their_mean_size": 6.8}}}, {"quantity": "the polarisation that reverses by the layered hexagonal structure, in μC/cm²", "methods_and_checks": ["DFT, from structures that the learned potential PET-MAD proposed. Each semilocal functional has its own relaxations, and any other method is a single point on those of r²SCAN+rVV10. A film is a bulk cell, strained from its own composition's stress-free wurtzite phase. The nearest checks against measurements follow, for r²SCAN+rVV10. The polarisation, against the remanent one of AlScN, AlBN, AlYN, AlGdN, GaScN and ZnMgO films: 7% off on 15 values (mark 10%); the changes are 37% off; 6 of 6 go the right way. This met our marks."], "members": [{"member": "n = 0 (Al32Sc16N48)", "r²SCAN+rVV10": 117.2, "r²SCAN": 117.7, "PBEsol": 115.6, "LDA": 116.3}, {"member": "n = 4 (Al28Sc16Y4N48)", "r²SCAN+rVV10": 108.4, "r²SCAN": 109.1, "PBEsol": 106.4, "LDA": 106.6}, {"member": "n = 8 (Al24Sc16Y8N48)", "r²SCAN+rVV10": 97.2, "r²SCAN": 98.6, "PBEsol": 94.1, "LDA": 92.9}], "agreement": {"margin": 0.3, "all methods": {"on_each_member's_sign": {"agree": 3, "disagree": 0}, "on_each_pair's_order": {"agree": 3, "disagree": 0}}, "r²SCAN against r²SCAN+rVV10": {"on_each_member's_sign": {"agree": 3, "disagree": 0}, "on_each_pair's_order": {"agree": 3, "disagree": 0}, "mean_difference": 0.867, "mean_absolute_difference_as_percent_of_the_mean_size": 0.8, "mean_absolute_difference_in_changes_between_members_as_percent_of_their_mean_size": 4.5}, "PBEsol against r²SCAN+rVV10": {"on_each_member's_sign": {"agree": 3, "disagree": 0}, "on_each_pair's_order": {"agree": 3, "disagree": 0}, "mean_difference": -2.23, "mean_absolute_difference_as_percent_of_the_mean_size": 2.1, "mean_absolute_difference_in_changes_between_members_as_percent_of_their_mean_size": 7.5}, "LDA against r²SCAN+rVV10": {"on_each_member's_sign": {"agree": 3, "disagree": 0}, "on_each_pair's_order": {"agree": 3, "disagree": 0}, "mean_difference": -2.33, "mean_absolute_difference_as_percent_of_the_mean_size": 2.2, "mean_absolute_difference_in_changes_between_members_as_percent_of_their_mean_size": 17.0}}}]}